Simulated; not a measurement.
{"material": "amorphous Ge₄₈In₁₁S₂₅Se₁₆", "family": "infrared chalcogenide glasses", "design": {"base": "Ge", "second": "Se", "second_percent": 16, "third": "In", "third_percent": 11, "fourth": "S", "fourth_percent": 25}, "nominal_atomic_percent": {"Ge": 48.0, "In": 11.0, "S": 25.0, "Se": 16.0}, "method": "A learned potential (a NEP) cooled 6 melts of about 100 atoms (starting temperature 1200 K) at 0.7 K/ps, under 0.3 GPa, and another, PET-MAD, annealed them. r²SCAN+rVV10 then relaxed each glass's atoms and volume at 0 K. The melts were cooled under a load, which was chosen to bring six trial glasses near their measured densities. So fast a quench leaves more disorder than a real glass has, and the composition may really crystallise or unmix. The cells were relaxed in r²SCAN+rVV10 at one k-point, without spin, first by VASP and then more tightly by our DFT code, which moved a cell's atoms by up to 0.52 Å. The density, the neighbours, the spectrum and HSE06's levels are our DFT code's, of the cells as it left them. The moduli, the formation energy and any dielectric constant are VASP's, of the cells as VASP had left them. A cell counts as relaxed if no force is over 0.15 eV/Å. A learned potential proposes how the ions follow a strain or a field, and directions in which it slides are pinned. That can leave one cell's modulus a fifth too high. The moduli are Voigt's averages, an upper bound. Neighbours are counted within 0.4 Å of the sum of their covalent radii but not across four-membered rings, and their means are over the atoms. The mean bond length averages each kind of bond's median. The formation energy is from the elements' crystals and molecules, whose runs had their own cutoff and k-meshes, with no correction. The electrons' responses are plain r²SCAN's. The spectrum is our DFT code's, of independent electrons on a 2×2×2 mesh, with the empty bands raised by HSE06's shift. Tauc's line is fitted where α is 100,000 to 400,000 per cm. The index is at 1550 nm, from that spectrum alone. The index leaves out the defects' absorption, below the Tauc gap or under 0.25 eV in r²SCAN. A nearly gapless cell's index can be a fifth from the others'. In plain r²SCAN the mean gap of the cells is 0.53 eV at Γ, but 0.22 eV on the spectrum's mesh, so a gap at Γ can overstate a cell's band gap.", "check_against_measurements": {"summary": "Against measurements on chalcogenide films and glasses, this method's mean error, and its root-mean-square error in a change, were: density 3% low and 4% (32 cases, and 1 with no value); Young's modulus 14% low and 20% (32 cases); index 7% high and 11% (18 cases); dielectric constant κ 4% high and 24% (8 cases, and 2 with no value); Tauc gap 22% low and 29% (27 cases). Over amorphous materials of all sorts, they were 1% high and 2% for 50 bond lengths, and 1% high and 13% for 53 coordination numbers. Between like materials the Tauc gap did no better than predicting no change. There were too few cases to judge dielectric constant κ. No formation energy or thermal conductivity was compared. The check didn't have our DFT code's relaxation, spectra and levels, so the errors with those are untested.", "properties": {"density": {"bar": "met", "least_change_taken_as_resolved": "10%"}, "Young's modulus": {"bar": "missed, with an error in a change of 20%, against a bar of 13% and 44% for predicting no change", "least_change_taken_as_resolved": "22%"}, "refractive index": {"bar": "missed, with an error in a change of 11%, against a bar of 3.5% and 22% for predicting no change", "least_change_taken_as_resolved": "13%"}, "mean bond length": {"bar": "missed, with an error in a change of 2.7% among films, against a bar of 2% and 22% for predicting no change", "least_change_taken_as_resolved": "4%"}, "mean coordination number": {"bar": "missed, with an error in a change of 13% (15% among films), against a bar of 10% and 69% for predicting no change", "least_change_taken_as_resolved": "17%"}}, "failed": {"Tauc gap, between like materials": "an error in a change of 29%, against a bar of 9% and 24% for predicting no change"}}, "density_g_per_cm3": {"mean": 4.678, "standard_error": 0.037, "cells": 6}, "youngs_modulus_gpa": null, "refractive_index": null, "static_dielectric_constant": {"mean": 22.641, "standard_error": 0.583, "cells": 2}, "tauc_gap_ev": {"mean": 0.569, "standard_error": 0.053, "cells": 6}, "mean_coordination": {"mean": 3.297, "standard_error": 0.037, "cells": 6}, "mean_bond_length_angstrom": {"mean": 2.494, "standard_error": 0.005, "cells": 6}, "formation_energy_ev_per_atom": {"mean": -0.166, "standard_error": 0.004, "cells": 6}, "reuss_lower_bound_on_youngs_modulus_gpa": null, "neighbours": {"Ge": {"Ge": {"number": 2.021, "median_distance_angstrom": 2.505}, "In": {"number": 0.156, "median_distance_angstrom": 2.733}, "S": {"number": 0.976, "median_distance_angstrom": 2.35}, "Se": {"number": 0.604, "median_distance_angstrom": 2.456}}, "In": {"Ge": {"number": 0.682, "median_distance_angstrom": 2.733}, "In": {"number": 0.121, "median_distance_angstrom": 2.883}, "S": {"number": 1.818, "median_distance_angstrom": 2.612}, "Se": {"number": 1.121, "median_distance_angstrom": 2.726}}, "S": {"Ge": {"number": 1.873, "median_distance_angstrom": 2.35}, "In": {"number": 0.8, "median_distance_angstrom": 2.612}}, "Se": {"Ge": {"number": 1.812, "median_distance_angstrom": 2.456}, "In": {"number": 0.771, "median_distance_angstrom": 2.726}}}, "spectrum": {"note": "Near and below the gap it includes the defect states that so fast a quench leaves. There one cell's transition can dominate, and so coarse a mesh can exaggerate it. Points that those lowest transitions dominate are left out.", "photon_energy_ev": [0.1, 1.1, 1.6, 2.1, 2.6, 3.1, 3.6], "epsilon_2": [0.0, 4.553, 6.876, 8.479, 9.97, 10.844, 11.744]}, "each_cells_hse06_gap_between_levels_at_gamma_ev": [0.896, 0.933, 0.761, 0.448, 0.689, 0.756], "hse06_shift_of_the_spectrum_ev": 0.303, "each_cells_refractive_index": null, "notes_on_the_results": {"why_null": "Values of youngs_modulus_gpa, reuss_lower_bound_on_youngs_modulus_gpa, refractive_index and each_cells_refractive_index that aren't known to be sound are left out.", "remarks": ["Cell 3 gave no response to a field. As VASP had left it, its gap in r²SCAN is under 0.25 eV, which is too narrow for a finite field.", "Cell 4 gave no response to a field. As VASP had left it, its gap in r²SCAN is under 0.25 eV, which is too narrow for a finite field.", "HSE06's highest filled and lowest empty levels at Γ may be a defect's.", "HSE06's shift is how much further apart it puts the six levels on each side of the gap, on average, than r²SCAN does.", "Tauc's line is fitted to the cells' mean r²SCAN spectrum of independent electrons, raised by HSE06's shift, where α is 100,000 to 400,000 cm⁻¹.", "The cells that have a spectrum have a mean density of 4.678 g/cm³."]}, "run_times": ["melt and quench on a learned NEP in LAMMPS, and an anneal on PET-MAD-S 1.6, 6 runs (98 to 102 atoms): 1,354 to 1,405 s each on 4 vCPUs (AMD EPYC).", "r²SCAN+rVV10 relaxation in our DFT code, 6 runs (98 to 102 atoms): 83 to 108 s each on 8 vCPUs (AMD EPYC).", "r²SCAN optical spectrum and HSE06 levels in our DFT code, 6 runs (98 to 102 atoms): 74 to 110 s each on 16 vCPUs (AMD EPYC)."]}